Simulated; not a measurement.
{"formula": "CaRuO3", "space_group": "Pnma", "property": "shifts of the vibrations at Γ with pressure", "method": {"name": "harmonic modes at Γ, from force constants by displacements in r²SCAN, in cells with 2% less and more volume, with the shape and atoms relaxed, in the same magnetic order", "program": "The DFT code, with our own scripts for the modes and their slopes", "known_error": "In our only test on a metal, Sb, the slope was nearly twice the measured one, while in 14 insulators without moments, half of 62 measured slopes, all under 10 cm⁻¹ per GPa, were met within 0.4."}, "notes": ["A Grüneisen parameter is −d ln ν/d ln V, and a slope is that times the frequency over the bulk modulus, both at zero pressure and 0 K.", "In our tests, two codes' Grüneisen parameters differed by up to 0.15 for lines above 170 cm⁻¹, and mostly by up to 0.4 for those from 90 to 150, and none under 90 was compared. For a line near 90 cm⁻¹ that pressure softens fast, they were −5.9 and −4.4.", "The k-points can move a metal's low modes far: in our tests a denser mesh raised one by half in one metal, and made a large imaginary one real in another.", "The remaining notes are on the crystal's structure and ground state.", "Without a U, r²SCAN can turn an insulating oxide or halide with moments into a metal.", "r²SCAN can give a metal moments that are too large, or that the real one lacks, and can choose the wrong order."], "caution": "The crystal's structure or ground state is in some doubt; see the notes after the results.", "structure": {"cell": {"a": 5.548, "b": 7.655, "c": 5.338}, "sites": [["Ca", "4c", 0.0599, 0.25, 0.4836], ["Ru", "4a", 0, 0, 0], ["O", "4c", 0.4735, 0.25, 0.5963], ["O", "8d", 0.2024, 0.5482, 0.6976]], "relaxed_in": "r²SCAN", "starting_structure": "a measured one from the Crystallography Open Database"}, "values": {"highest_mode_slope_cm-1_per_GPa": 6.2, "highest_mode_gruneisen_parameter": 1.93, "least_gruneisen_parameter_of_modes_from_50_cm-1": 0.28, "modes": [{"frequency_cm-1": 168, "symmetry": "B2g", "allowed_in": "Raman", "gruneisen_parameter": 1.4, "slope_cm-1_per_GPa": 1.2, "kinetic_energy_and_motion": "Ca 87%"}, {"frequency_cm-1": 171, "symmetry": "Ag", "allowed_in": "Raman", "gruneisen_parameter": 1.15, "slope_cm-1_per_GPa": 1.0, "kinetic_energy_and_motion": "Ca 83%, O 17%"}, {"frequency_cm-1": 183, "symmetry": "Ag", "allowed_in": "Raman", "gruneisen_parameter": 2.79, "slope_cm-1_per_GPa": 2.6, "kinetic_energy_and_motion": "O 68%, Ca 32%"}, {"frequency_cm-1": 184, "symmetry": "Au", "allowed_in": "neither Raman nor infrared", "gruneisen_parameter": 0.28, "slope_cm-1_per_GPa": 0.3, "kinetic_energy_and_motion": "Ru 89%"}, {"frequency_cm-1": 255, "symmetry": "Ag", "allowed_in": "Raman", "gruneisen_parameter": 1.45, "slope_cm-1_per_GPa": 1.9, "kinetic_energy_and_motion": "Ca 65%, O 35%"}, {"frequency_cm-1": 276, "symmetry": "Ag", "allowed_in": "Raman", "gruneisen_parameter": 0.87, "slope_cm-1_per_GPa": 1.2, "kinetic_energy_and_motion": "O 94%"}, {"frequency_cm-1": 367, "symmetry": "Ag", "allowed_in": "Raman", "gruneisen_parameter": 2.25, "slope_cm-1_per_GPa": 4.3, "kinetic_energy_and_motion": "O 87%"}, {"frequency_cm-1": 399, "symmetry": "Ag", "allowed_in": "Raman", "gruneisen_parameter": 1.32, "slope_cm-1_per_GPa": 2.7, "kinetic_energy_and_motion": "O 98%"}, {"frequency_cm-1": 525, "symmetry": "Ag", "allowed_in": "Raman", "gruneisen_parameter": 2.52, "slope_cm-1_per_GPa": 6.8, "kinetic_energy_and_motion": "O 100%; stretches Ru–O"}, {"frequency_cm-1": 621, "symmetry": "B3g", "allowed_in": "Raman", "gruneisen_parameter": 1.93, "slope_cm-1_per_GPa": 6.2, "kinetic_energy_and_motion": "O 100%; stretches Ru–O"}], "other_modes_as_cm-1_and_gruneisen_parameter": [[114, 1.1], [144, 1.1], [156, 1.7], [164, 1.7], [174, 1.99], [188, 2.12], [189, 2.73], [200, 2.58], [208, 2.0], [219, 1.87], [227, 1.61], [229, 1.55], [230, 1.94], [251, 1.15], [252, 1.66], [273, 0.97], [273, 1.17], [285, 1.02], [285, 0.91], [286, 1.27], [288, 1.56], [292, 1.12], [315, 1.81], [320, 1.62]], "bulk_modulus_GPa": 193, "percent_change_of_axes_for_1_percent_of_volume": {"a": 0.26, "b": 0.33, "c": 0.41}}, "ground_state": {"method": "r²SCAN", "program": "dft", "energy_above_hull_meV_per_atom": 0, "magnetic_order": "ferromagnetic"}, "notes_on_the_results": {"notes": ["23 more frequencies, from 327 to 587 cm⁻¹, aren't listed.", "A separate calculation of its harmonic spectrum, by frozen waves, found no imaginary mode at its own wavevectors.", "The remaining notes are on the crystal's structure and ground state.", "The ground state leaves out spin–orbit coupling, which is strong on Ru, and can change or remove the moments, and with them the order and any gap."]}, "run_times": {"this_property": ["r²SCAN relaxation in a fixed cell, 8 runs (20 atoms, 392 k-points, spin-polarised): from 66 s (2 steps) to 5.6 min (5 steps) on 16 vCPUs, summing to 18 min.", "r²SCAN finite-difference Γ-point phonons with their ground state, 3 runs (20 atoms, 392 k-points, spin-polarised): 19 to 41 min each on 16 vCPUs, summing to 85 min.", "Together these used 28 vCPU-hours."]}}